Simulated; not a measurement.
{"formula": "NaSnSb", "space_group": "P6_3mc", "property": "Bader charges", "method": {"name": "r²SCAN+rVV10, with Bader's analysis of the density", "program": "our DFT code", "known_error": "In our tests on over 100 crystals, our DFT code's and VASP's mean charges of an element differed by 0.01 e in the median, and by about 0.3 e at most, in perchlorates, where our DFT code's match a calculation with all the electrons."}, "notes": ["A Bader charge is not an oxidation state: in a salt it's usually smaller, and in an alloy it also counts how the atoms share the space.", "Our own script averages the atoms' charges, and gives any maximum of the density on a bond between two like atoms of a non-metal or metalloid to those atoms.", "Electrons between the atoms, as in an electride, count as an atom's unless the density has a maximum there.", "The values leave out spin–orbit coupling."], "caution": "The crystal's structure or ground state is in some doubt; see the notes after the results.", "structure": {"cell": {"a": 4.296, "c": 11.704}, "sites": [["Na", "2b", "1/3", "2/3", 0], ["Sn", "2a", 0, 0, 0.1919], ["Sb", "2b", "1/3", "2/3", 0.3178]], "relaxed_in": "r²SCAN+rVV10", "starting_structure": "a calculated one from the Materials Project"}, "values": {"mean_charges_e": {"Na": 0.83, "Sn": -0.06, "Sb": -0.78}, "mean_basin_volumes_Å3": {"Na": 10.9, "Sn": 38.9, "Sb": 43.8}}, "ground_state": {"method": "r²SCAN+rVV10", "program": "our DFT code", "energy_above_hull_meV_per_atom": 0, "magnetic_order": "none"}, "notes_on_the_results": {"notes": ["The remaining notes are on the crystal's structure and ground state.", "The ground state's bands, in r²SCAN+rVV10, touch or overlap only slightly, and that functional can close a real gap."]}, "run_times": {"this_property": ["Our DFT code, r²SCAN+rVV10 single point with Bader charges (6 atoms, 720 k-points): 27 s on 4 vCPUs (AMD EPYC)."]}}